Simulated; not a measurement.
{"formula": "LuAl2", "space_group": "Fd-3m", "property": "relaxed structure and ground state", "method": {"name": "rev-vdW-DF2", "program": "VASP 6.6.1", "in_general": "The crystal is relaxed with density functional theory in VASP, a plane-wave PAW code, using rev-vdW-DF2, a nonlocal van der Waals functional, with spin. DFT starts from a learned potential's guess (PET-MAD or PET-OMat) where that lies near the starting structure, and from the starting structure too where the guess goes far. A few collinear magnetic orders are tried wherever a moment survives, and the relaxation keeps the starting symmetry unless such an order lowers it. All this is at 0 K, for perfectly ordered crystals, without zero-point energy, spin–orbit coupling or a Hubbard U. VASP gives the energies, forces and stresses, and our own optimiser moves the atoms and the cell, with the stress corrected for the finite cutoff."}, "values": {"volume_Å3_per_atom": 19.06, "density_g_per_cm3": 6.65, "formation_energy_eV_per_atom": -0.488, "band_gap_eV": 0.0, "magnetic_order": "none"}, "structure": {"origin_choice": 2, "cell": {"a": 7.705}, "sites": [["Lu", "8a", 0.125, 0.125, 0.125], ["Al", "16d", 0.5, 0.5, 0.5]], "relaxed_in": "rev-vdW-DF2", "starting_structure": "a calculated one from the Materials Project", "before_relaxation": {"space_group": "Fd-3m", "origin_choice": 2, "cell": {"a": 7.712}, "sites": [["Lu", "8a", 0.125, 0.125, 0.125], ["Al", "16d", 0.5, 0.5, 0.5]]}}, "notes_on_the_results": {"notes": ["Relaxed LuAl₂: space group Fd-3m, 6 atoms in the primitive cell, 19.06 Å³ per atom, 6.65 g/cm³", "Neighbours: Lu has 12 Al at 3.19 Å and 4 Lu at 3.34 Å. Al has 6 Al at 2.72 Å and 6 Lu at 3.19 Å [icosahedron].", "Formation energy: −0.488 eV per atom, from hcp Lu (space group P6_3/mmc) and fcc Al (space group Fm-3m).", "Magnetism: no moments. No lower state came from starting with parallel spins.", "Band gap (rev-vdW-DF2): none, so it is a metal. The density of states at the Fermi level, averaged over about 0.1 eV, is 0.63 per eV per atom."]}, "run_times": {"this_calculation": ["VASP, rev-vdW-DF2 single point, 4 runs (6 atoms): from 20 s (6×6×6 k-mesh, light settings) to 30 s (432 k-points) on 16 vCPUs, summing to 1.8 min.", "The learned potential PET-OMat, finite-difference Hessian to precondition DFT's relaxation (6 atoms): 11 s on 4 vCPUs (AMD EPYC).", "VASP, rev-vdW-DF2 relaxation (6 atoms, 6×6×6 k-mesh, 2 steps): 46 s on 16 vCPUs (Intel Xeon).", "VASP, rev-vdW-DF2 single point with band energies (6 atoms, 7×7×7 k-mesh, bands at 45 k-points): 34 s on 16 vCPUs (Intel Xeon).", "Together these used 50 vCPU-minutes."]}}